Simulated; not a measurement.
{"formula": "Ba4CaCl10", "space_group": "R-3m", "property": "spin–orbit splittings at the band edges", "method": {"name": "r²SCAN with spin–orbit coupling", "program": "dft", "known_error": "In our tests on 11 semiconductors with no atom heavier than tellurium, r²SCAN's split-off energies were typically 5% under the measured ones (in Carrier and Wei, arXiv:cond-mat/0403409), while its gaps are usually too narrow, and its spin splittings have had only one test against measurement (Sakano et al., arXiv:1205.3005)."}, "notes": ["The bands, and so the gap, were made self-consistent with spin–orbit coupling, with no atom moved.", "The crystal has an inversion, which with time reversal keeps every level twofold, so no band's spins are split.", "Coordinates of k are in the reciprocal axes of the conventional cell.", "The remaining notes are on the crystal's structure and ground state.", "The gap of a halide in r²SCAN+rVV10 is typically 25 to 35% too narrow, by our tests."], "structure": {"cell": {"a": 5.091, "c": 61.627}, "sites": [["Ba", "6c", 0, 0, 0.2013], ["Ba", "6c", 0, 0, 0.396], ["Ca", "3a", 0, 0, 0], ["Cl", "6c", 0, 0, 0.045], ["Cl", "6c", 0, 0, 0.1498], ["Cl", "6c", 0, 0, 0.2529], ["Cl", "6c", 0, 0, 0.3456], ["Cl", "6c", 0, 0, 0.4477]], "relaxed_in": "r²SCAN+rVV10", "starting_structure": "a calculated one, made by putting other elements into a structure from the Materials Project or the Crystallography Open Database and relaxing it with the learned potential PET-OMat"}, "values": {"r²SCAN_gap_without_the_coupling_eV": 5.62, "r²SCAN_gap_with_the_coupling_eV": 5.62, "valence_top_at": "near k = (0.33, 0.33, 0.5)", "conduction_bottom_at": "zone-boundary point k = (0, 0.5, 1)", "valence_spin_splitting_meV": 0, "valence_spin_splitting_coefficient_α_eV_Å": 0, "conduction_spin_splitting_meV": 0, "conduction_spin_splitting_coefficient_α_eV_Å": 0}, "ground_state": {"method": "r²SCAN+rVV10", "program": "dft", "energy_above_hull_meV_per_atom": 33, "magnetic_order": "none"}, "notes_on_the_results": {"notes": ["Without the coupling, neither edge is a threefold level that lies clear of the other bands, so no split-off energy is given."]}, "run_times": {"this_property": ["r²SCAN single point, 2 runs (15 atoms): 7 s (25 k-points) and 20 s (121 k-points) on 4 vCPUs (Intel Xeon).", "r²SCAN single point with band energies, 3 runs (15 atoms, 25 k-points): from 13 s (bands at 15 k-points) to 20 s (bands at 22 k-points) on 4 vCPUs (Intel Xeon), summing to 52 s.", "r²SCAN+SOC single point with band energies (15 atoms, 25 k-points, with a search for the band edges over many further k-points): 13 s on 16 vCPUs (Intel Xeon).", "Together these used 8.7 vCPU-minutes."]}}